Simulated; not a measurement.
{"formula": "Pb3Mn5V2O16", "space_group": "P-3m1", "property": "Raman spectrum", "method": {"name": "harmonic modes at Γ, from force constants by displacements in r²SCAN+U", "program": "The DFT code, with our own scripts for the modes and their symmetries", "known_error": "In our tests on 11 magnets with a gap, ten of them with a U, half of 62 measured Raman lines were met within 1.2%, and nine in ten within 3.8%."}, "notes": ["Only a few kinds of bond are examined in naming a mode's motion, so it may also stretch others.", "Scattering by magnons is left out.", "The vibrations are calculated without spin–orbit coupling, which can shift them with such heavy atoms.", "The remaining notes are on the crystal's structure and ground state.", "In our tests on oxides of divalent Mn or Ni, the gap in r²SCAN with a U was mostly too narrow, by up to 1.8 eV.", "r²SCAN+U can choose the wrong magnetic order, or give one to a crystal that really has none."], "caution": "Some of these results are doubtful; see the notes after them.", "structure": {"cell": {"a": 5.732, "c": 11.391}, "sites": [["Pb", "1a", 0, 0, 0], ["Pb", "2d", "1/3", "2/3", 0.2354], ["Mn", "2c", 0, 0, 0.3091], ["Mn", "3f", 0.5, 0, 0.5], ["V", "2d", "1/3", "2/3", 0.8628], ["O", "2d", "1/3", "2/3", 0.0088], ["O", "2d", "1/3", "2/3", 0.5844], ["O", "6i", 0.1664, 0.8336, 0.8168], ["O", "6i", 0.1773, 0.8227, 0.4071]], "relaxed_in": "r²SCAN+U (U = 1.7 eV on Mn and 1 eV on V)", "starting_structure": "a measured one from the Crystallography Open Database"}, "values": {"lines_allowed_by_symmetry": 20, "strongest_line_cm-1": null, "strongest_line_percent_of_area": null, "strongest_line_efficiency_1e-9_per_cm_per_sr": null, "total_efficiency_1e-9_per_cm_per_sr": null, "lines": [{"frequency_cm-1": 48, "symmetry": "Eg", "kinetic_energy_and_motion": "Pb 95%"}, {"frequency_cm-1": 98, "symmetry": "A1g", "kinetic_energy_and_motion": "Pb 95%"}, {"frequency_cm-1": 102, "symmetry": "Eg", "kinetic_energy_and_motion": "O 59%, V 35%; shifts VO₄ groups"}, {"frequency_cm-1": 136, "symmetry": "Eg", "kinetic_energy_and_motion": "O 97%; turns VO₄ groups"}, {"frequency_cm-1": 153, "symmetry": "A1g", "kinetic_energy_and_motion": "V 45%, O 39%; shifts VO₄ groups"}, {"frequency_cm-1": 205, "symmetry": "Eg", "kinetic_energy_and_motion": "Mn 87%"}, {"frequency_cm-1": 223, "symmetry": "A1g", "kinetic_energy_and_motion": "Mn 74%"}, {"frequency_cm-1": 300, "symmetry": "Eg", "kinetic_energy_and_motion": "O 95%"}, {"frequency_cm-1": 318, "symmetry": "Eg", "kinetic_energy_and_motion": "O 98%; bends VO₄ groups"}, {"frequency_cm-1": 368, "symmetry": "Eg", "kinetic_energy_and_motion": "O 78%, V 21%; bends VO₄ groups"}, {"frequency_cm-1": 388, "symmetry": "A1g", "kinetic_energy_and_motion": "O 89%; bends VO₄ groups"}, {"frequency_cm-1": 450, "symmetry": "A1g", "kinetic_energy_and_motion": "O 96%; stretches Mn–O"}, {"frequency_cm-1": 464, "symmetry": "Eg", "kinetic_energy_and_motion": "O 99%; stretches Mn–O"}, {"frequency_cm-1": 486, "symmetry": "A1g", "kinetic_energy_and_motion": "O 99%"}, {"frequency_cm-1": 492, "symmetry": "Eg", "kinetic_energy_and_motion": "O 98%; stretches Mn–O"}, {"frequency_cm-1": 574, "symmetry": "Eg", "kinetic_energy_and_motion": "O 100%; stretches Mn–O"}, {"frequency_cm-1": 589, "symmetry": "A1g", "kinetic_energy_and_motion": "O 99%; stretches Mn–O"}, {"frequency_cm-1": 738, "symmetry": "Eg", "kinetic_energy_and_motion": "O 64%, V 36%; stretches V–O antisymmetrically"}, {"frequency_cm-1": 820, "symmetry": "A1g", "kinetic_energy_and_motion": "O 88%; stretches V–O"}, {"frequency_cm-1": 884, "symmetry": "A1g", "kinetic_energy_and_motion": "O 78%, V 22%; stretches V–O"}], "optical_modes_by_where_symmetry_allows_them": {"Raman": "9A1g + 11Eg", "infrared": "11A2u + 14Eu", "neither Raman nor infrared": "3A1u + 2A2g"}}, "ground_state": {"method": "r²SCAN+U", "program": "dft", "energy_above_hull_meV_per_atom": 0, "magnetic_order": "ferromagnetic", "kind_of_order_is_decided_in_this_method": false}, "notes_on_the_results": {"notes": ["Those differ slightly, which adds to the error of any difference between the runs, and can by itself fail a check.", "The lines' areas aren't calculated. The DFT code gives a magnet's only in a GGA, and in PBEsol without a U this one has no gap, or almost none.", "The lowest frequency is too near zero to tell whether the crystal would distort, since for such a vibration a real one under 60 cm⁻¹ can't be told from an imaginary one.", "An imaginary mode, Eu at 38i cm⁻¹, isn't Raman-active, and so isn't among the lines.", "Its harmonic spectrum, by frozen waves, has a mode of 53i cm⁻¹ at M, so the crystal may distort at 0 K, and all of this is for the undistorted structure.", "The remaining notes are on the crystal's structure and ground state.", "The magnetic order is undecided, since the lowest states are too close to rank with confidence."]}, "run_times": {"this_property": ["r²SCAN+U finite-difference Γ-point phonons with their ground state (26 atoms, 72 k-points, spin-polarised): 8.3 min on 16 vCPUs (AMD EPYC).", "r²SCAN+U finite-difference Γ-point phonons with their ground state (26 atoms, 375 k-points, spin-polarised): 52 min on 16 vCPUs (AMD EPYC).", "PBEsol single point (26 atoms, 36 k-points, spin-polarised): 29 s on 4 vCPUs (Intel Xeon).", "Together these used 16 vCPU-hours."]}}